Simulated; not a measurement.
{"formula": "Na3Sn2ClF6", "space_group": "R-3c", "property": "point defect", "of": {"defect": "Sn vacancy"}, "method": {"name": "r²SCAN supercell at one k-point, searched from several starting structures in PBEsol, corrected for its size, and set against HSE06's band edges", "program": "VASP 6.6.1, with our DFT code for the band edges and the permittivity, and pydefect 0.10.1 for the correction"}, "notes": ["Charges from +2 to −2 were calculated, in a supercell of 72 atoms whose images lie 9.9 Å apart. There, at one mean-value k-point, away from Γ, VASP relaxed 14 defect structures with PBEsol, and then, with r²SCAN, the best at each charge that the defect held. A relaxation stops, often at its first step in the second functional, once it is predicted to gain under 4 meV more in the first or 8 meV in the second, and that gain is counted. One that runs out of steps may have up to 50 meV left. The size correction (after Kumagai and Oba) uses a static permittivity of 6.1 to 13.3 by axis.", "The band edges are HSE06's, by our DFT code, 4.2 eV apart. Aligned by the mean electrostatic potential, HSE06's valence-band top lies 0.42 eV below r²SCAN's, and its conduction-band bottom 0.16 eV above r²SCAN's, whose gap is 3.65 eV with the supercell's settings. These values leave out spin–orbit coupling, which narrows the ground state's gap by 0.02 eV. Unless it is said below, a deep level stays put while those edges move, so its depth changes by that edge's shift.", "Only the nearest neighbours are listed, so longer bonds may be left out.", "The remaining notes are on the crystal's structure and ground state.", "The gap of a halide in r²SCAN is typically 25 to 35% too narrow, by our tests."], "caution": "Some of these results are doubtful; see the notes after them.", "values": {"stable_charges": null, "transition_levels": null, "formation_energy_with_fermi_level_at_valence_band_top_eV": null, "formation_energy_with_fermi_level_in_mid_gap_eV": null}, "structure": {"cell": {"a": 5.722, "c": 42.993}, "sites": [["Na", "6b", 0, 0, 0], ["Na", "12c", 0, 0, 0.1844], ["Sn", "12c", 0, 0, 0.1081], ["Cl", "6a", 0, 0, 0.25], ["F", "36f", 0.0434, 0.418, 0.3069]], "relaxed_in": "r²SCAN", "starting_structure": "a calculated one from the Materials Cloud three-dimensional crystals database, as copied in the data set Massive Atomic Diversity"}, "ground_state": {"method": "r²SCAN", "program": "our DFT code", "energy_above_hull_meV_per_atom": 0, "magnetic_order": "none"}, "notes_on_the_results": {"notes": ["The defect's levels aren't settled, since at a charge of +2 and +1 the whole cell rearranged. Started from the same rearrangement, the perfect supercell gains nothing that matters in PBEsol, so the rearrangement is the defect's own, and reaches too far for this cell.", "The study goes on without counting those runs of the defect, so none of the numbers below is settled. That leaves no calculated state at a charge of +2 and +1, though one there may be stable. It may lie far lower, so any formation energy below may be far too high, and any charge beyond those that were calculated is a guess. As the Fermi level rises through the gap, the defect's charge goes from 0 to −1, then −2. (0/−1) isn't settled: it comes out 1.44 eV above the valence-band top and 2.79 eV below the conduction-band bottom, but would move towards the trapped hole's level by as much as that one is too deep. The crossing (0/−2) doesn't depend on that, and lies 1.76 eV above the valence-band top. (−1/−2) lies 2.09 eV above the valence-band top and 2.14 eV below the conduction-band bottom: its hole traps itself on a single Sn (one with 3 F neighbours). That comes from the closed shell's own orbital, counted from the band edge, which avoids the self-interaction that spreads such a carrier. This level moves with that edge, so HSE06's shift is no part of its depth.", "At a charge of −2, one Na atom nearby moves 2.3 Å towards the site, and then has 3 F at 2.10 Å. At a charge of 0, one Na atom nearby moves 2.2 Å towards the site, and then has 3 F at 2.15 Å. At a charge of −1 the defect has the trapped hole. 48% of its orbital is on one Sn, with 36% in all on three Cl nearby. The Sn's 3 bonds to F, of 2.10 Å, shorten by 0.05 Å. Farther out, three Cl at 3.18 to 3.28 Å move most, by 0.44 to 0.54 Å inwards.", "Formation energy, not settled: 2.85 eV with the Fermi level in mid-gap (3.55 eV at the valence-band top and −1.39 eV at the conduction-band bottom), under the conditions of growth that favour the defect most, with a chemical potential, counted from the element at 0 K, of −0.23 eV for Sn, in equilibrium with solid NaCl from the Materials Project and solid Na₂SnF₆ from the Materials Project. Under the conditions that favour it least, it costs 0.23 eV more. Where the energy is below zero, the defect would form until it had moved the Fermi level.", "At a charge of −1 the defect can capture an electron from the conduction-band bottom, which frees 2.14 eV. Its luminescence isn't settled, since its levels aren't, so these numbers are only for information. The atoms then move, by 5.9 amu^½ Å in mass-weighted distance, and give 1.73 eV to phonons, so the emission peaks at 0.42 eV. Of that relaxation, 0.45 eV is the correction for the cell's size, mostly for the ions' polarisation beyond it. The motion and its forces are only those within the cell. By the forces that set off that motion, the phonons' mean energy is 37 meV, and so the Huang–Rhys factor is 47. That makes the band 0.59 eV wide at half its height in the cold, and 0.76 eV at 300 K. The two states' parabolas cross 0.02 eV up, which is the classical barrier to capture without light. Any error in HSE06's gap passes into these energies.", "At a charge of +2, +1 and 0 at least one starting structure didn't settle, or rearranged the whole cell, and is left out. At a charge of 0 or above, the vacancy's holes can bond the anions around it in many ways. So further starting structures brought those anions together, or moved one towards the empty site. The most promising new structures, if any, were also relaxed in r²SCAN, and count where it finds them clearly lower. A still lower one isn't ruled out.", "These further numbers aren't settled. States at a charge of +2 and +1 aren't counted, since the whole cell rearranged. If they are counted, then by r²SCAN's own states, at +2, +1, 0, −1 and −2, without the trapped one, (+2/0) lies 1.70 eV above the valence-band top, and the uncounted state at a charge of +1 misses being stable by 0.52 eV."], "on_the_method": {"known_error": "This sort of defect wasn't checked systematically, but donors' levels deeper than 0.1 eV were 0.4 eV from measured ones on average, and anion vacancies' 0.6 eV; formation energies were 0.5 eV off for Schottky and Frenkel pairs, nearly all in halides, and a like calculation of neutral oxygen vacancies was 0.8 eV off."}}, "run_times": {"this_property": ["Our DFT code, r²SCAN single point (24 atoms, 32 k-points): 11 s on 4 vCPUs (AMD EPYC).", "Our DFT code, HSE06 single point with band energies (24 atoms, 16 k-points, bands at 2 k-points): 75 s on 16 vCPUs (AMD EPYC).", "Our DFT code, r²SCAN single point with band energies (24 atoms, 50 k-points, bands at 4 k-points): 13 s on 4 vCPUs (AMD EPYC).", "Our DFT code, r²SCAN DFPT Γ-point phonons, permittivity and Born charges with their ground state (24 atoms, 32 k-points, further k-points of its own for the field's response): 70 s on 16 vCPUs (AMD EPYC).", "pydefect, finite-size charge corrections, 18 runs: 2 to 6 s each on 4 vCPUs, summing to 50 s.", "Its runs, timed or not, include those on the perfect crystal, and any on an element, but not those behind its hull of competing phases."]}}